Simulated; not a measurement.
{"formula": "TaNi2Ru", "space_group": "P4/mmm", "property": "electric field gradients and quadrupole couplings", "method": {"name": "r²SCAN", "program": "our DFT code", "known_error": "In our tests on 74 crystals, none a known magnet or with a U, 83 quadrupole couplings lay typically 10% from the measured ones, but small ones can be far off, and in four salts with nearly degenerate d orbitals Fe's Mössbauer splittings were mostly 1.6 to 3 times too large."}, "notes": ["The gradients are for atoms at rest. Vzz is the tensor's principal value of largest size. A coupling is the size of eQVzz/h, for the isotope's tabulated quadrupole moment Q (Stone, IAEA, INDC(NDS)-0833, 2021).", "Spin–orbit coupling is left out, which can move the gradients at and beside Ta. In our tests it moved some heavy elements' by next to nothing, and Bi's in Bi₂Se₃ by over half.", "The gradient at Ni is less sure than the known error says. In our repeats of gradients over 0.3 × 10²¹ V/m² that passed our other checks, our DFT code's and VASP's sizes differed by over a quarter at 17 of 48 sites of Ni and 12 of 44 of Ir, against 4% of all others.", "The gradients are those of the magnetic state, whose order, uneven filling of the orbitals or slight distortion can give a site a gradient or an asymmetry that the structure's symmetry forbids. Where it makes a site's atoms differ, the largest is given. An NQR line leaves out the hyperfine field of that order, which would split it."], "caution": "Some of these results are doubtful; see the notes after them.", "structure": {"cell": {"a": 3.67, "c": 3.826}, "sites": [["Ta", "1a", 0, 0, 0], ["Ni", "2e", 0, 0.5, 0.5], ["Ru", "1c", 0.5, 0.5, 0]], "relaxed_in": "r²SCAN", "starting_structure": "a calculated one, made by putting other elements into a structure from the Materials Project or the Crystallography Open Database and relaxing it with the learned potential PET-OMat"}, "values": {"sites": {"Ta": {"Vzz_1e21_V_per_m2": 2.84, "asymmetry": 0.0, "isotope": "181Ta", "quadrupole_coupling_size_MHz": 218, "highest_NQR_line_MHz": 46.7}, "Ni": {"Vzz_1e21_V_per_m2": 2.46, "asymmetry": 0.1, "Vzz_axis": "at right angles to c", "isotope": "61Ni", "quadrupole_coupling_size_MHz": 9.63, "highest_NQR_line_MHz": 4.82}, "Ru": {"Vzz_1e21_V_per_m2": -6.99, "asymmetry": 0.0, "isotope": "101Ru", "quadrupole_coupling_size_MHz": 77.8, "highest_NQR_line_MHz": 23.3}}}, "ground_state": {"method": "r²SCAN", "program": "our DFT code", "energy_above_hull_meV_per_atom": 0, "magnetic_order": "ferromagnetic", "kind_of_order_is_decided_in_this_method": false}, "notes_on_the_results": {"notes": ["Among the atoms of Ni, Vzz lies along 2 different directions.", "By Löwdin's projections, Ni's d orbitals hold 8.78 electrons, and dxy + dx²−y² − (dxz + dyz)/2 − dz² is −0.01, with z along the axis of Vzz. These counts move charge from anions to cations, so they compare only between sites with like neighbours, and to about 0.03 electron. A positive imbalance makes Vzz more positive, but uneven p orbitals, which aren't counted, often outweigh it.", "At Ta and Ru, a coarser mesh of k-points may change the gradient by up to a quarter, or by 0.04 × 10²¹ V/m² where it is small.", "The remaining notes are on the crystal's structure and ground state.", "The magnetic order is undecided, since the lowest states are too close to rank with confidence. DFT often gives a metal weak moments that the real one lacks, so this one's may not be real."]}, "run_times": {"this_property": ["Our DFT code, r²SCAN single point with electric field gradients, 2 runs (4 atoms, spin-polarised): 39 s (7,260 k-points) and 1.9 min (18,900 k-points) on 16 vCPUs (AMD EPYC).", "Our DFT code, r²SCAN single point (4 atoms, 3,888 k-points, spin-polarised): 2.5 min on 4 vCPUs (AMD EPYC).", "Together these used 50 vCPU-minutes."]}}